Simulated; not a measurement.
{"formula": "ZnSiAs2", "space_group": "I-42d", "property": "Pockels effect", "method": {"name": "r²SCAN perturbation theory for χ⁽²⁾, the Raman tensors, the Born charges and the vibrations at Γ, in a clamped cell at 0 K and at low optical frequency", "program": "The DFT code, with our own scripts for combining those by Veithen, Gonze and Ghosez's formula", "known_error": "In our tests on three crystals whose gaps in r²SCAN are under 1.5 eV, CdSe's r was 0.9 times the measured one, GaAs's 1.4 times, and CuCl's had the wrong sign."}, "notes": ["r is in Voigt's notation, with x, y and z along a, b and c. Symmetry gives the entries that aren't listed, and all change sign in the inverted crystal.", "Each largest value is over all polarisations of the light and directions of the field. The field's sense, which isn't given, is the one that makes r positive, and its parts' signs follow that.", "A field E changes the refractive index n by −n³rE/2.", "The remaining notes are on the crystal's structure and ground state.", "The gap in r²SCAN is typically 20 to 30% too narrow, by our tests."], "caution": "Some of these results are doubtful; see the notes after them.", "values": {"largest_r_pm_per_V": 2.94, "largest_n3r_pm_per_V": 108, "largest_n3r_over_the_permittivity_along_the_field_pm_per_V": 8.5, "of_the_largest_r": {"light_polarised": "at θ = 56° from z and φ = 45° from x", "field": "at θ = 52° from z and φ = 45° from x", "electrons_part_pm_per_V": 3.43, "ions_part_pm_per_V": -0.49, "clamped_permittivity_along_the_field": 12.6, "vibrations_that_give_most": [{"frequency_cm-1": 135, "part_pm_per_V": -0.16, "kinetic_energy": "65% on As, 19% on Zn and 16% on Si"}, {"frequency_cm-1": 378, "part_pm_per_V": -0.14, "kinetic_energy": "72% on Si and 28% on As"}, {"frequency_cm-1": 205, "part_pm_per_V": -0.07, "kinetic_energy": "60% on Zn and 34% on As"}]}, "r_pm_per_V": {"r63": -2.62, "r41": -2.51}, "electrons_parts_pm_per_V": {"r63": -3.0, "r41": -2.95}, "ions_parts_pm_per_V": {"r63": 0.38, "r41": 0.44}, "refractive_indices_for_light_polarised": {"across c": 3.309, "along c": 3.339}}, "measured": ["Measured: refractive index 3.1685 (in the basal plane, long-wavelength electronic limit).", "Measured: refractive index 3.2692 (at 2000 nm, along c).", "Measured: refractive index 3.2405 (at 2000 nm, in the basal plane).", "Measured: refractive index 3.6201 (at 700 nm, along c, 300 K).", "Measured: refractive index 3.5579 (at 700 nm, in the basal plane, 300 K).", "Measured: refractive index 3.2889 (at 1600 nm, along c, 298 K)."], "structure": {"cell": {"a": 5.606, "c": 10.926}, "sites": [["Zn", "4a", 0, 0, 0], ["Si", "4b", 0, 0, 0.5], ["As", "8d", 0.2628, 0.25, 0.125]], "relaxed_in": "r²SCAN", "starting_structure": "a calculated one from the Materials Project"}, "ground_state": {"method": "r²SCAN", "program": "dft", "energy_above_hull_meV_per_atom": 0, "magnetic_order": "none"}, "notes_on_the_results": {"notes": ["The electrons' response keeps r²SCAN's own gap, which is about 1.4 eV on its k-mesh, though a mesh can miss the band edges. The cell is clamped, as above its acoustic resonances, so the part that a piezoelectric strain adds is left out.", "The product n³r is largest for about the same light and field as r.", "The ratio of n³r to the clamped permittivity along the field is largest for about the same light and field as r.", "The k-points, the basis and the real-space grids leave an error of up to about 11% of the largest entry of χ⁽²⁾ or of the Raman tensors. That is the program's own bound, whose part from the k-points was 2 to 25 times the true error in our tests."]}, "run_times": {"this_property": ["r²SCAN DFPT Raman tensors and χ⁽²⁾ with their ground state (8 atoms, 4×4×4 k-mesh, 640-point k-mesh for the field's response in a reduced basis): 56 min on 16 vCPUs (AMD EPYC).", "r²SCAN DFPT Γ-point phonons, permittivity and Born charges with their ground state (8 atoms, 147 k-points, 1,560-point k-mesh for the field's response in a reduced basis): 15 min on 16 vCPUs (Intel Xeon).", "Together these used 19 vCPU-hours."]}}